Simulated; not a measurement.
{"material": "amorphous Ge₅Se₄₈Te₄₇", "nominal_atomic_percent": {"Ge": 5.0, "Se": 48.0, "Te": 47.0}, "how_its_cells_were_made": "A learned potential (a NEP) cooled 6 melts of about 100 atoms (starting temperature 1200 K) at 0.7 K/ps, under 0.3 GPa, and another, PET-MAD, annealed them. VASP, in r²SCAN+rVV10 without spin, then relaxed each glass's atoms and volume at 0 K. The melts were cooled under a load, which was chosen to bring six trial glasses near their measured densities. So fast a quench leaves more disorder than a real glass has, and the composition may really crystallise or unmix.", "cell": "Number 5 of 6. One cell's values scatter about the glass's.", "atoms_in_the_cell": {"Ge": 5, "Se": 48, "Te": 47}, "structure": {"method": "A learned potential's quench, last relaxed in r²SCAN+rVV10 by our DFT code.", "cubic_cell_side_angstrom": 14.976, "positions_angstrom": {"Ge": [[11.61, 14.18, 0.22], [6.53, 7.54, 11.45], [3.85, 9.91, 11.98], [8.65, 1.94, 3.39], [6.26, 11.18, 4.24]], "Se": [[5.97, 4.31, 4.27], [2.21, 1.3, 2.28], [9.91, 14.14, 7.62], [10.08, 12.71, 1.2], [4.44, 8.84, 14.02], [7.65, 2.39, 1.34], [13.88, 13.63, 0.7], [11.01, 2.1, 2.95], [10.2, 10.6, 13.13], [8.02, 3.5, 5.15], [4.11, 14.33, 6.11], [1.87, 0.8, 12.82], [8.35, 10.35, 3.46], [2.43, 14.44, 9.2], [4.41, 13.01, 9.61], [2.27, 8.59, 10.85], [13.54, 13.56, 3.06], [7.99, 1.7, 11.97], [13.92, 3.77, 2.8], [4.5, 9.71, 4.77], [7.92, 7.12, 9.56], [10.99, 2.87, 7.18], [6.94, 0.21, 10.42], [3.08, 3.87, 13.98], [7.61, 7.16, 13.55], [13.68, 13.44, 6.57], [1.73, 7.75, 14.64], [13.88, 6.42, 6.64], [4.1, 6.21, 9.34], [14.58, 1.51, 12.59], [10.98, 1.57, 0.65], [1.58, 10.05, 2.89], [1.58, 6.6, 4.73], [7.16, 12.13, 6.27], [3.44, 6.5, 6.16], [8.16, 14.7, 4.2], [0.17, 1.41, 7.95], [9.37, 5.57, 2.18], [5.51, 13.0, 2.83], [13.69, 9.95, 10.13], [7.41, 6.89, 2.12], [2.85, 1.19, 10.7], [11.39, 14.24, 12.81], [5.95, 9.78, 10.81], [11.05, 4.81, 13.99], [9.82, 9.07, 6.94], [4.69, 6.03, 11.62], [13.4, 6.7, 10.61]], "Te": [[1.54, 3.48, 1.1], [12.37, 9.32, 13.83], [11.83, 11.56, 9.41], [1.83, 2.97, 4.92], [12.65, 11.16, 3.46], [5.12, 1.73, 1.88], [0.9, 12.12, 6.43], [4.09, 11.2, 7.78], [5.04, 0.4, 14.42], [11.59, 3.31, 11.95], [9.56, 5.21, 10.47], [4.93, 2.25, 8.07], [4.82, 10.82, 0.67], [8.25, 13.04, 10.68], [12.06, 6.43, 8.42], [13.44, 8.84, 5.76], [0.06, 0.6, 5.5], [1.66, 10.36, 8.9], [3.25, 13.23, 4.04], [9.29, 6.66, 6.18], [8.05, 13.92, 0.04], [5.82, 2.61, 12.9], [7.98, 9.23, 1.2], [10.17, 7.06, 13.17], [3.02, 12.38, 12.36], [9.93, 10.0, 10.66], [6.04, 4.74, 8.41], [13.86, 2.59, 0.49], [4.87, 5.29, 0.19], [10.42, 13.99, 5.1], [10.88, 6.67, 3.9], [7.19, 12.13, 13.1], [4.62, 1.84, 5.35], [7.5, 9.97, 7.57], [14.59, 6.24, 14.66], [13.78, 6.4, 2.29], [1.19, 9.27, 5.37], [1.21, 3.71, 7.52], [13.87, 13.92, 12.37], [2.37, 11.96, 0.07], [5.46, 7.06, 4.67], [8.94, 3.17, 8.69], [11.83, 0.74, 8.27], [14.3, 9.8, 1.74], [3.15, 6.91, 1.64], [14.37, 10.69, 12.5], [14.06, 4.29, 11.11]]}}, "density": {"method": "The volume that VASP's r²SCAN+rVV10 gave after the learned potential's quench.", "known_error": "It was about 4% under the measured density in 32 chalcogenide glasses and films.", "g_per_cm3": 5.02}, "thermal_conductivity": {"method": "Calculated by the harmonic theory of Allen and Feldman, in r²SCAN+rVV10 without spin, by our plane-wave PAW DFT code. That relaxed the cell's atoms again at its volume, to 0.003 eV/Å, and found its force constants by perturbation theory, at 300 eV and Γ. They were interpolated to 4×4×4 wavevectors, with the long-ranged forces of the Born charges. A mode's diffusivity sums its couplings to the others by the heat flux, and we gave that sum's delta function a Gaussian's standard deviation of 0.3 meV, which is four spacings of the lower half of the modes. The modes have Bose–Einstein statistics, and the structure is frozen at every temperature. Anharmonicity, the long free paths of sound waves, any electrons' heat and a film's interfaces are left out.", "known_error": "It usually reads low, and it failed its check on changes. For about 35 chalcogenide glasses and films at room temperature, it gave a median of about 0.75 of the measured value, and 0.6 to 1.15 for eight in ten. Most bulk selenides read about 0.7, as did Ge₂Sb₂Te₅, the best-measured film, while one laboratory's films and two Te-rich glasses mostly read high. It followed the changes among bulk Ge–Ga–Se glasses, but among like tellurides it did worse than assuming none. Other temperatures are unchecked, and many such glasses soften or crystallise below 600 K.", "at_300_k_w_per_m_k": 0.129, "along_x_y_and_z_at_300_k_w_per_m_k": [0.136, 0.133, 0.119], "by_temperature_w_per_m_k": {"100 K": 0.122, "150 K": 0.126, "200 K": 0.128, "250 K": 0.129, "300 K": 0.129, "400 K": 0.13, "500 K": 0.13, "600 K": 0.13}}, "dielectric_response": {"method": "Perturbation theory in r²SCAN+rVV10 by our DFT code, on one shifted k-point, with the ions' part from the harmonic modes at Γ. One soft mode can dominate that part in a cell.", "known_error": "These weren't checked against measurements, and defect levels in a quenched cell's gap can inflate them. In 99 chalcogenide cells the electronic constant was a median 6% above that of a method in VASP, and the static one 9%. In this cell, the program warned that the k-points may be too few for this response.", "electronic_dielectric_constant": 12.1, "static_dielectric_constant": 20.6, "mean_born_charges_e": {"Ge": 2.68, "Se": -1.05, "Te": 0.78}}, "run_times": ["r²SCAN+rVV10 relaxation, perturbation theory with a field and Allen–Feldman sums in our DFT code (100 atoms): 3,510 s on 16 vCPUs (AMD EPYC)."]}